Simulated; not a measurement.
{"formula": "Sc2MnFe2", "space_group": "Pmmn", "property": "altermagnetism and spin splitting", "method": {"name": "r²SCAN", "program": "dft", "known_error": "Its classing of a given order agreed with a second analysis for all 137 antiferromagnets in our tests, so it is as sure as the calculated order and structure."}, "notes": ["These values belong to the calculated collinear order, which may well not be the real one, and another order would have others.", "In the calculated order, spins are parallel out to 2.43 Å, and opposed in all of the Fe–Mn pairs at 2.46 Å and in none of the Fe–Fe pairs at 2.67 Å. The real crystal's pattern can be another.", "The remaining notes are on the crystal's structure and ground state.", "r²SCAN puts the magnetic metals Cr, Fe and Co too low in energy beside many of their compounds, so one that has been made can seem unstable, most of all where that element is among its competing phases.", "A non-collinear magnetic order, of which none was calculated, may be lower.", "r²SCAN can give a metal moments that are too large, or that the real one lacks, and can choose the wrong order."], "caution": "The crystal's structure or ground state is in some doubt; see the notes after the results.", "values": {"is_altermagnet": false, "largest_spin_moment_within_a_sphere_μB": 3.31}, "structure": {"origin_choice": 2, "cell": {"a": 5.094, "b": 8.028, "c": 4.105}, "sites": [["Sc", "4e", 0.25, 0.5507, 0.2241], ["Mn", "2a", 0.25, 0.25, 0.7775], ["Fe", "4f", 0.5123, 0.25, 0.2732]], "relaxed_in": "r²SCAN", "starting_structure": "a guess, made by putting other elements into a known structure and scaling its cell"}, "ground_state": {"method": "r²SCAN", "program": "dft", "energy_above_hull_meV_per_atom": 162, "magnetic_order": "antiferromagnetic"}, "notes_on_the_results": {"notes": ["It isn't an altermagnet, since a translation takes one spin's atoms to the other's, which makes the two spins' bands the same at every k-point. None of the orders that were searched is one.", "The remaining notes are on the crystal's structure and ground state.", "The crystal's relaxation began in space group Immm with 5 atoms in the primitive cell, and didn't keep that symmetry.", "Against the structure on which the magnetic orders were first compared, the lowest one's relaxation strains the crystal by up to 3.4% and shifts atoms by up to 0.12 Å."]}}